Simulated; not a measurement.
{"formula": "CuAlSnSe4", "space_group": "I-4", "property": "point defect", "of": {"defect": "Cu on Sn's site"}, "method": {"name": "HSE06 supercell at one k-point, with the atoms held where r²SCAN+rVV10 left them after a search in PBEsol, and corrected for its size", "program": "VASP 6.6.1, with our DFT code for the band gap and the permittivities, and pydefect 0.10.1 for the correction"}, "notes": ["Charges from +3 to −3 were calculated, in a supercell of 56 atoms whose images lie 11.1 Å apart. There, at one mean-value k-point, away from Γ, VASP relaxed 20 defect structures with PBEsol, and then, with r²SCAN+rVV10, the best at each charge that the defect held. A relaxation stops, often at its first step in the second functional, once it is predicted to gain under 4 meV more in the first or 8 meV in the second, and that gain is counted. One that runs out of steps may have up to 50 meV left. The size correction (after Kumagai and Oba) uses a static permittivity of 10.0 to 11.6 by axis.", "Where Cu has a partly filled d or f shell, its levels are less sure, since its structures and spins come from semilocal functionals, and a hybrid too can misplace such a shell.", "Each charge's spin was chosen at a k-point that splits degenerate levels, and in PBEsol unless another came close there, so a higher one may be the true one. Only the nearest neighbours are listed, so longer bonds may be left out.", "The remaining notes are on the crystal's structure and ground state.", "r²SCAN+rVV10 puts Cu's and Ag's filled d levels too high, so such a compound's gap is typically 0.6 to 1.1 eV too narrow, and can close."], "caution": "Some of these results are doubtful; see the notes after them.", "values": {"host_band_gap_eV": 1.59, "stable_charges": [0, -1, -2], "further_charges_may_be_stable": true, "transition_levels": [{"charges": "0/-1", "above_valence_band_eV": 0.41, "below_conduction_band_eV": 1.18}, {"charges": "-1/-2", "above_valence_band_eV": 0.95, "below_conduction_band_eV": 0.64}]}, "structure": {"cell": {"a": 5.561, "c": 11.12}, "sites": [["Cu", "2a", 0, 0, 0], ["Al", "2b", 0, 0, 0.5], ["Sn", "2c", 0, 0.5, 0.25], ["Se", "8g", 0.2257, 0.2719, 0.6244]], "relaxed_in": "r²SCAN+rVV10", "starting_structure": "a calculated one from the Materials Project"}, "ground_state": {"method": "r²SCAN+rVV10", "program": "our DFT code", "energy_above_hull_meV_per_atom": 11, "magnetic_order": "none"}, "notes_on_the_results": {"notes": ["VASP then ran HSE06 on five of the defect's structures and on the perfect cell, with the atoms held. Those are the states that were stable in r²SCAN or might become so, with any other spin that lay lowest in PBEsol but that neither of the two could hold, and the hybrid hasn't tested any other charge. The valence-band top is the perfect cell's highest level, moved by r²SCAN's step from its k-point to the true top, and the gap of 1.6 eV is HSE06's by our DFT code. These values leave out spin–orbit coupling, which narrows the ground state's gap by 0.04 eV.", "As the Fermi level rises through the gap, the defect's charge goes from 0 to −1, then −2. (0/−1) lies 0.41 eV above the valence-band top and 1.18 eV below the conduction-band bottom. (−1/−2) lies 0.95 eV above the valence-band top and 0.64 eV below the conduction-band bottom. No positive state was found to be stable in the gap.", "Counting from the valence-band top, the study from r²SCAN+rVV10's energies, in the same gap, has (0/−1) at 0.72 eV; (−1/−2) at 1.23 eV.", "At a charge of −2, with one unpaired electron and 81% of the atoms' spin on one Cu and two Se, it has 4 Se at 2.39 to 2.45 Å, where Sn had 4 Se at 2.56 Å. At a charge of −1, with two unpaired electrons and 62% of the atoms' spin on one Cu and three Se, it has 4 Se at 2.38 to 2.41 Å, where Sn had 4 Se at 2.56 Å. At a charge of 0, with three unpaired electrons and 61% of the atoms' spin on one Cu and four Se, it has 4 Se at 2.36 to 2.39 Å, where Sn had 4 Se at 2.56 Å.", "The closed shell at a charge of −3 didn't come out stable, but may be, since in r²SCAN the size correction and the valence-band top's move to HSE06's come to over two thirds of its level's height."], "on_the_method": {"known_error": "This sort of defect wasn't checked systematically, but donors' levels deeper than 0.1 eV were 0.3 eV from measured ones on average, and anion vacancies' 0.5 eV."}}, "run_times": {"this_property": ["Our DFT code, r²SCAN single point, 2 runs (7 atoms): 9 s (4×4×4 k-mesh) and 14 s (245 k-points) on 4 vCPUs (AMD EPYC).", "Our DFT code, r²SCAN single point with band energies, 2 runs (7 atoms, 128 k-points): 9 s (bands at 3 k-points) and 23 s (bands at 126 k-points) on 4 vCPUs (AMD EPYC).", "Our DFT code, HSE06 single point with band energies (7 atoms, 5×5×5 k-mesh, bands at 2 k-points): 74 s on 16 vCPUs (Intel Xeon).", "Our DFT code, r²SCAN single point with band energies (7 atoms, 128 k-points, bands at 4 k-points): 13 s on 4 vCPUs (Intel Xeon).", "Our DFT code, r²SCAN DFPT Γ-point phonons, permittivity and Born charges with their ground state (7 atoms, 128 k-points, 432-point k-mesh for the density and further k-points of its own for the field's response): 2.2 min on 16 vCPUs (Intel Xeon).", "pydefect, finite-size charge corrections, 35 runs: 1 to 5 s each on 4 vCPUs, summing to 78 s.", "Its runs, timed or not, include those on the perfect crystal, and the semilocal search for the defect's structures."]}}